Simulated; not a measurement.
{"formula": "BaAg2SnF8", "space_group": "P2/m", "property": "orbital make-up of the electronic states", "method": {"name": "r²SCAN, with Löwdin's projections of the states", "program": "our DFT code", "known_error": "In our tests on 61 crystals, our DFT code and VASP agreed within 0.05 eV on a centre and 1 point on a share nine times in ten, but another choice of orbitals often changes a share by 10 to 60% of itself, and typically moves a centre by 0.1 eV, or by 0.3 for an early metal's d and 0.7 for a metal's p."}, "notes": ["Our DFT code projects the states on free atoms' orbitals, made orthogonal by Löwdin's method, and our own script averages over energy, so counts and shares are approximate.", "A shell's centre is the mean energy of the middle 80% of its filled states, over all its element's atoms, and its marks are the means around their 10% and 90% points. Its count includes its share of the bonds, so a formally empty shell has one too.", "What a shell has below the lowest energy that is counted, as in the 2s bands of N, O and F, is left out, so its count can be short.", "Energies are from the valence-band top, and states are counted down to −12 eV, or −17 for Ba 5p and Sn 5s. A shell may have gaps between its marks, so its centre is a mean and needn't be a level. Weight in a distant band can pull a mark far out, and the centre too.", "The shares of the highest filled and the lowest empty state are means over any states that are degenerate with them. Those within 0.3 eV can differ, since a flatter band nearby can outweigh that state.", "The empty d shell of Ba is projected on for the shares, and not for the counts.", "The d shell of Ba is wide enough to take in part of the neighbours' states, so its weight in the filled states can be too high.", "These states are calculated without spin–orbit coupling, which would split Ba 5p and Sn 5p.", "The remaining notes are on the crystal's structure and ground state.", "r²SCAN puts Cu's and Ag's filled d levels too high, so such a compound's gap is typically 1 to 2 eV too narrow, and can close."], "caution": "Some of these results are doubtful; see the notes after them.", "structure": {"cell": {"a": 4.48, "b": 7.812, "c": 5.542, "beta": 97.31}, "sites": [["Ag", "2i", 0, 0.2487, 0], ["Ba", "1g", 0.5, 0, 0.5], ["Sn", "1h", 0.5, 0.5, 0.5], ["F", "2m", 0.0308, 0, 0.7558], ["F", "2n", 0.1166, 0.5, 0.2816], ["F", "4o", 0.3897, 0.3091, 0.7092]], "relaxed_in": "r²SCAN", "starting_structure": "a calculated one from the Alexandria database"}, "values": {"filled_shells": {"Ag 4d": {"electrons_per_atom": 9.9, "centre_eV": -1.02, "lower_mark_eV": -2.5, "upper_mark_eV": -0.4}, "Ba 5p": {"electrons_per_atom": 5.9, "centre_eV": -10.9, "lower_mark_eV": -11.0, "upper_mark_eV": -9.6}, "Sn 5s": {"electrons_per_atom": 0.5, "centre_eV": -8.23, "lower_mark_eV": -8.3, "upper_mark_eV": -7.8}, "Sn 5p": {"electrons_per_atom": 0.7, "centre_eV": -5.96, "lower_mark_eV": -6.3, "upper_mark_eV": -4.5}, "F 2p": {"electrons_per_atom": 5.7, "centre_eV": -4.14, "lower_mark_eV": -6.1, "upper_mark_eV": -2.7}}, "shares_within_0.3_eV_of_the_valence_band_top_percent": {"Ag 4d": 75, "F 2p": 24, "the rest": 1}, "shares_within_0.3_eV_of_the_conduction_band_bottom_percent": {"Sn 5s": 19, "F 2p": 10, "Ag 4d": 1, "Ba 5d": 1, "the rest": 69}, "shares_of_the_highest_filled_state_percent": {"Ag 4d": 73, "F 2p": 26}, "shares_of_the_lowest_empty_state_percent": {"Sn 5s": 17, "F 2p": 8, "Ag 4d": 2, "Ba 5d": 1, "the rest": 72}}, "ground_state": {"method": "r²SCAN", "program": "our DFT code", "energy_above_hull_meV_per_atom": 73, "magnetic_order": "none"}, "notes_on_the_results": {"notes": ["The highest energy at which Ba 5p holds most of the states is −10.58 eV, and the next band begins 2.25 eV above that.", "The rest of the states lies in shells that aren't named, such as most elements' outer s, or in no orbital, as between the atoms. At the conduction-band bottom it is so large that the named shells are a poor description. Most metals' empty p shells aren't projected on, so their neighbours' counts and shares take in part of that weight."]}, "run_times": {"this_property": ["Our DFT code, r²SCAN single point with density of states, 2 runs (12 atoms, 120 k-points, 910-point k-mesh for the density of states): 25 to 32 s each on 16 vCPUs (AMD EPYC).", "Of these, the runs added for the analysis of the shells (methods run: r²SCAN) used 6.7 vCPU-minutes.", "Of these, the runs added for the analysis of the band edges (methods run: r²SCAN) used 8.5 vCPU-minutes.", "A calculation may also rest on runs that weren't added for it."]}}